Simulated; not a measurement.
{"formula": "CaCuSiO4·H2O", "space_group": "P2_1/c", "property": "electric field gradients and quadrupole couplings", "method": {"name": "r²SCAN+U (U = 3 eV on Cu)", "program": "dft", "known_error": "In our tests on 74 crystals, none a known magnet or with a U, 83 quadrupole couplings lay typically 10% from the measured ones, but small ones can be far off, and in four salts with nearly degenerate d orbitals Fe's Mössbauer splittings were mostly 1.6 to 3 times too large."}, "notes": ["The gradients are for atoms at rest. Vzz is the tensor's principal value of largest size. A coupling is the size of eQVzz/h, for the isotope's tabulated quadrupole moment Q (Stone, IAEA, INDC(NDS)-0833, 2021). A site's number counts its element's sites in the structure's order.", "The gradients are those of the magnetic state, whose order, uneven filling of the orbitals or slight distortion can give a site a gradient or an asymmetry that the structure's symmetry forbids. Where it makes a site's atoms differ, the largest is given. An NQR line leaves out the hyperfine field of that order, which would split it.", "Our tests had no ²H. Where water or a CH₃, NH₃ or NH₄ group turns, a measured coupling is an average, and can be far smaller.", "The remaining notes are on the crystal's structure and ground state.", "In our tests on ten oxides and oxychlorides of divalent Cu, the gap in r²SCAN with a U missed measured ones by 0.4 eV on average, and was from 1.0 too narrow to 0.4 too wide.", "r²SCAN+U can choose the wrong magnetic order, or give one to a crystal that really has none."], "caution": "Some of these results are doubtful; see the notes after them.", "structure": {"cell": {"a": 5.02, "b": 16.082, "c": 5.342, "beta": 102.98}, "sites": [["Ca", "4e", 0.1503, 0.1767, 0.3448], ["Cu", "2a", 0, 0, 0], ["Cu", "2d", 0.5, 0, 0.5], ["H", "4e", 0.1505, 0.6684, 0.7346], ["H", "4e", 0.3278, 0.739, 0.9097], ["Si", "4e", 0.4796, 0.1117, 0.9695], ["O", "4e", 0.1462, 0.7088, 0.8718], ["O", "4e", 0.1868, 0.6034, 0.4658], ["O", "4e", 0.344, 0.0543, 0.1685], ["O", "4e", 0.3448, 0.0859, 0.6729], ["O", "4e", 0.3982, 0.2062, 0.0271]], "relaxed_in": "r²SCAN+U (U = 3 eV on Cu)", "starting_structure": "a measured one from the Crystallography Open Database"}, "values": {"sites": {"Ca": {"Vzz_1e21_V_per_m2": 1.33, "asymmetry": 0.17, "isotope": "43Ca", "quadrupole_coupling_size_MHz": 1.31, "highest_NQR_line_MHz": 0.281}, "Cu1": {"Vzz_1e21_V_per_m2": -8.4, "asymmetry": 0.21, "Vzz_axis": "at 90° to its shortest bond (to O)", "isotope": "63Cu", "quadrupole_coupling_size_MHz": 44.7, "highest_NQR_line_MHz": 22.5}, "Cu2": {"Vzz_1e21_V_per_m2": -7.55, "asymmetry": 0.39, "Vzz_axis": "at 89° to its shortest bond (to O)", "isotope": "63Cu", "quadrupole_coupling_size_MHz": 40.1, "highest_NQR_line_MHz": 20.6}, "H1": {"Vzz_1e21_V_per_m2": 3.28, "asymmetry": 0.12, "isotope": "2H", "quadrupole_coupling_size_MHz": 0.226, "highest_NQR_line_MHz": 0.176}, "H2": {"Vzz_1e21_V_per_m2": 2.28, "asymmetry": 0.15, "isotope": "2H", "quadrupole_coupling_size_MHz": 0.158, "highest_NQR_line_MHz": 0.124}, "Si": {"Vzz_1e21_V_per_m2": 1.57, "asymmetry": 0.66}, "O1": {"Vzz_1e21_V_per_m2": -11.5, "asymmetry": 0.9, "isotope": "17O", "quadrupole_coupling_size_MHz": 7.14, "highest_NQR_line_MHz": 1.92}, "O2": {"Vzz_1e21_V_per_m2": 5.24, "asymmetry": 0.41, "isotope": "17O", "quadrupole_coupling_size_MHz": 3.24, "highest_NQR_line_MHz": 0.943}, "O3": {"Vzz_1e21_V_per_m2": -7.89, "asymmetry": 0.29, "isotope": "17O", "quadrupole_coupling_size_MHz": 4.89, "highest_NQR_line_MHz": 1.44}, "O4": {"Vzz_1e21_V_per_m2": 5.87, "asymmetry": 0.5, "isotope": "17O", "quadrupole_coupling_size_MHz": 3.63, "highest_NQR_line_MHz": 1.04}, "O5": {"Vzz_1e21_V_per_m2": 4.19, "asymmetry": 0.65, "isotope": "17O", "quadrupole_coupling_size_MHz": 2.6, "highest_NQR_line_MHz": 0.727}}}, "ground_state": {"method": "r²SCAN+U", "program": "dft", "energy_above_hull_meV_per_atom": 0, "magnetic_order": "antiferromagnetic"}, "notes_on_the_results": {"notes": ["By Löwdin's projections, Cu1's d orbitals hold 9.28 electrons, and dxy + dx²−y² − (dxz + dyz)/2 − dz² is −0.63, with z along the axis of Vzz; Cu2's d orbitals hold 9.27 electrons, and dxy + dx²−y² − (dxz + dyz)/2 − dz² is −0.63, with z along the axis of Vzz. These counts move charge from anions to cations, so they compare only between sites with like neighbours, and to about 0.03 electron. A positive imbalance makes Vzz more positive, but uneven p orbitals, which aren't counted, often outweigh it.", "Where the asymmetry is near 1, Vzz's sign and axis say little.", "The remaining notes are on the crystal's structure and ground state.", "The electrons with a U may settle in several states, and this is the lowest that a search found in this cell."]}, "run_times": {"this_property": ["r²SCAN+U single point with electric field gradients (80 atoms, 48 k-points, spin-polarised): 2.6 min on 16 vCPUs (AMD EPYC).", "r²SCAN+U single point (80 atoms, 48 k-points, spin-polarised): 4.4 min on 16 vCPUs (AMD EPYC).", "Together these used 1.9 vCPU-hours."]}}